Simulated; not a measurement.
{"title": "HF breaking the Si–N back bond of (*NH)₂(*O)SiF, with H₂O as the proton's relay, on amorphous Si₂N₂O with 1.7 NH₂, 3.4 OH and 3.4 NH per nm², at site 1", "sort": "cleavage of a back bond", "process": "chemical etching, by neutral molecules or atoms in a vacuum, with no ions, light or solvent", "equation": "(*NH)₂(*O)SiF + HF(g) + H₂O(g) → (*NH)(*O)SiF₂ + *NH₂ + H₂O(g)", "notation": "A star marks an atom that is bound to the rest of the solid, a dot a dangling bond, and (g) one molecule or atom in the gas.", "surface": "amorphous Si₂N₂O with 1.7 NH₂, 3.4 OH and 3.4 NH per nm². On the reacting Si atom, F took the place of OH. The values are those of this slab's site 1 alone, and a glass's other sites can differ widely, even with the same formula.", "molecules": ["HF, hydrogen fluoride", "H₂O, water"], "series": [{"series": "A molecule breaks one of a surface atom's bonds (the etchant: HF; the surface: amorphous Si₂N₂O with 1.7 NH₂, 3.4 OH and 3.4 NH per nm²; the site: 1; the bond: to *NH (a back bond); the atom's end groups: F; the atom's bonds to the solid: 3)", "what_changes": "the proton's relay", "here": "H₂O"}, {"series": "A molecule breaks one of a surface atom's bonds (the etchant: HF; the proton's relay: H₂O; the surface: amorphous Si₂N₂O with 1.7 NH₂, 3.4 OH and 3.4 NH per nm²; the site: 1; the atom's end groups: F; the atom's bonds to the solid: 3; the kind of bond: one to the solid)", "what_changes": "the bond", "here": "to *NH (a back bond)"}, {"series": "A molecule breaks one of a surface atom's bonds (the etchant: HF; the proton's relay: H₂O; the surface: amorphous Si₂N₂O with 1.7 NH₂, 3.4 OH and 3.4 NH per nm²; the site: 1; the bond: to *NH (a back bond); the atom's bonds to the solid: 3)", "what_changes": "the atom's end groups", "here": "F"}, {"series": "A molecule breaks one of a surface atom's bonds (the etchant: HF; the proton's relay: H₂O; the atom's end groups: F; the atom's bonds to the solid: 3; the kind of bond: one to the solid)", "what_changes": "the surface and its site, and where an atom has unlike bonds the one that breaks", "here": "amorphous Si₂N₂O with 1.7 NH₂, 3.4 OH and 3.4 NH per nm²; site 1; (*NH)₂(*O)SiF; bond to *NH (a back bond)"}, {"series": "A molecule breaks one of a surface atom's bonds (the etchant: HF; the proton's relay: H₂O; the surface: amorphous Si₂N₂O with 1.7 NH₂, 3.4 OH and 3.4 NH per nm²; the site: 1; the atom's end groups at first: F; the kind of bond: one to the solid; the earlier steps' gas: HF)", "what_changes": "the number of earlier steps on that atom, and where an atom has unlike bonds the one that breaks", "here": "0, (*NH)₂(*O)SiF, bond to *NH (a back bond)"}], "method": {"slab": "The slab was cut from a glass that learned NEP potentials quenched from the melt, and that r²SCAN+rVV10 relaxed to zero stress. Its lower part is held, and the cut bonds there are capped with H. The learned PET-MAD-S 1.6 annealed both the glass and the slab's top, and r²SCAN+rVV10 then chose among several forms. For this record DFT relaxed all but the 43 held atoms of the slab's 114 (Si₃₅N₃₈H₂₃O₁₇F), in a periodic cell of 10.92 by 10.79 Å at 90° (1.18 nm²) that is 27.5 Å high. The cell's sides and the held atoms' places were set beforehand, with our DFT code, another plane-wave PAW code.", "dft": "Plane-wave PAW DFT in VASP 6.6.1, with a cutoff of 500 eV, the Γ point alone, Gaussian smearing of 0.01 eV and a dipole correction. Each gas is one molecule in a box, at the same cutoff. The PAW datasets are VASP's F_GW_new, H_GW, N_GW_new, O_GW_new and Si, whose projectors are applied in real space on slabs. Structures were converged on r²SCAN+rVV10's own forces, to 0.03 eV/Å unless a doubt says otherwise, by our optimiser, in which a learned potential only chooses the next point. Each energy is then a single point from a fresh start, with its total moment held at a whole number. Where a closed shell on a slab had orbitals that polarise easily, or a narrow gap, a start with opposed moments was tried too, and a triplet if that won, if the gap was narrow or, in r²SCAN+rVV10, if one atom had filled and empty levels close together. A molecule with a small gap was tried at other total moments. Other methods began from r²SCAN+rVV10's moments, and on a slab kept an open shell's total. The lowest state is given, and that search can miss a lower one. The values in HSE06-D3(BJ), rev-vdW-DF2 and RPBE are such single points on r²SCAN+rVV10's structures, and not those methods' own minima or saddles. RPBE has no dispersion term, so can put a state that dispersion binds, as it does a large adsorbed molecule, far too high. Short launches in RPBE start each run, seed its spins, and print the charges of r²SCAN+rVV10's orbitals, which they then hold still. Their energies and forces, of which VASP can warn, aren't used. HSE06's exact exchange is on VASP's coarser grid (PRECFOCK = Fast), which by an estimate puts about 1% of such cases off by 0.02 to 0.05 eV, or over 10% of a small value.", "search": "Paths were searched with the potential PET-MAD (PET-MAD-S 1.6, learned from r²SCAN without spin), with D3(BJ) added. From 2 choices of reacting atoms it relaxed 206 poses with the bonds half made, tried to climb from 27 of them to saddles, and drove the bonds from 16 other starts, and found 29 paths, repeats included. 9 of the lowest paths were then tried in DFT. The record gives one that runs downhill from the gas if there is one, and otherwise the lowest, preferring those without side reactions. Each saddle has a negative curvature in DFT, and was followed down on both sides. A lower path, or another reaction altogether, may exist. Any barrier between the gas and the path's start wasn't searched for in DFT. Beside those counts, a second search from 33 new starts, with another learned potential, offered DFT two further paths. The lowest product was also sought by a second search, from new starts. Adsorbed forms were then sought again, by 347 relaxations on PET-MAD, this time also keeping those in which a proton passes to a base. Some began on the nearby NH₂ groups, which was only tried for hydrogen halides. DFT relaxed 3 of the new forms, which gave the adsorbed complex.", "zero_point_terms": "They are harmonic, from the vibrations of 13 atoms at and around the reacting bonds, with all the others held. DFT's are from central differences of 0.03 Å, which soften the turning of an X–H, so that a free H₂'s or HF's reads up to about 200i cm⁻¹. "}, "known_errors": ["Where 17 saddles from the same search were set against experiments, mostly for small molecules on silicon and metals, r²SCAN+rVV10's energy from the gas was off by 0.38 eV on average (70% of their mean size), and too low in 16. Against seven measured activation energies of eliminations from silanes, halodisilanes and germanes in the gas, r²SCAN+rVV10 with zero-point terms was off by 0.18 eV on average (8%), and missed our mark on the changes between like reactions (0.28 eV off, or about 100% of their mean size). On those molecules ωB97M-V (7%) and CCSD(T) (5%) met our marks. The highest step of one atom's removal didn't predict the measured activation energies of eight whole etches of Si and SiO₂, and missed our mark. Three of those, all by halogens or their atoms, had a stage for which no path to a stable product was found, and the other five were off by 0.8 eV on average (about 80%). These checks, and any counts of repeated searches, are from calculations in our DFT code, another code. The quickest 26 of 28 steps that were searched afresh in both codes had the same sort of outcome, though in one a search found only a part of the path. Their r²SCAN+rVV10 barriers and other energies differed by a mean 0.018 eV (under 2%), and by at most 0.05 eV but for two reaction energies (0.13 and 0.28 eV), whose searches probably found different products. The other 2 weren't compared.", "In a random 44 steps with a whole barrier, a harder search from another seed moved that by a mean 0.04 eV (3%), and lowered no highest saddle by over 0.05 eV, but in two it found only a barrier 0.3 or 0.5 eV (5 or 48%) higher. Of eight with a partial or stray path, it lowered one by 1.05 eV (75% of those barriers' mean). Of 11 with no barrier, it gave a saddle in one. ", "Energies are electronic ones, extrapolated to no smearing, with no zero-point, thermal or entropy terms and no spin–orbit coupling. They hold for this slab and coverage, and the slab's size wasn't varied for this case.", "A lower adsorbed form may still lie nearby. "], "doubts": ["This is one patch of 1.2 nm² of one glass, whose sites differ from each other and from other patches'. Its top has tetrahedra that share an edge, which may be unusually reactive.", "Some of these results are doubtful; see the notes after them."], "reacting_bonds": {"mechanism_searched": "The reacting Si atom gains F, and the N atom from which it parts gains H. The proton goes by way of H₂O, which takes it and gives up one of its own.", "site_and_mechanism": "by a relay", "bonds_to_form": ["Si82–F115", "O117–H116", "N81–H118"], "bonds_to_break": ["F115–H116", "O117–H118", "Si82–N81"]}, "outcome": "One saddle was found on the path.", "values": [{"quantity": "barrier", "definition": "The energy of the saddle less that of the adsorbed complex. The path itself starts 0.42 eV above the latter, and no barrier between those two was calculated.", "eV": {"r²SCAN+rVV10": 1.21, "HSE06-D3(BJ)": 1.27, "rev-vdW-DF2": 1.21, "RPBE": 1.52}, "agreement": "The slab's 3 methods with dispersion span 0.06 eV, or 5% of r²SCAN+rVV10's value.", "zero_point_term_to_add_eV": {"r²SCAN+rVV10": 0.02}}, {"quantity": "saddle's energy from the gas", "definition": "The energy of the saddle less that of the reactants apart. It's negative where the saddle lies below the gas's level.", "eV": {"r²SCAN+rVV10": -0.47, "HSE06-D3(BJ)": -0.22, "rev-vdW-DF2": -0.37, "RPBE": 0.74}, "agreement": "The slab's 3 methods with dispersion agree on the sign, and span 0.25 eV, or 53% of r²SCAN+rVV10's value. RPBE, without dispersion, has the opposite sign to r²SCAN+rVV10.", "zero_point_term_to_add_eV": {"r²SCAN+rVV10": 0.18}}, {"quantity": "reverse barrier", "definition": "The energy of the saddle less that of the path's end.", "eV": {"r²SCAN+rVV10": 1.46, "HSE06-D3(BJ)": 1.48, "rev-vdW-DF2": 1.3, "RPBE": 1.64}, "agreement": "The slab's 3 methods with dispersion span 0.18 eV, or 12% of r²SCAN+rVV10's value.", "zero_point_term_to_add_eV": {"r²SCAN+rVV10": -0.03}}, {"quantity": "adsorption energy", "definition": "The energy of the adsorbed complex less that of the reactants apart. It's negative where the gas binds, and includes a proton's move to a base. Only places near the reacting sites were searched.", "eV": {"r²SCAN+rVV10": -1.68, "HSE06-D3(BJ)": -1.49, "rev-vdW-DF2": -1.58, "RPBE": -0.78}, "agreement": "The slab's 3 methods with dispersion agree on the sign, and span 0.19 eV, or 11% of r²SCAN+rVV10's value. RPBE, without dispersion, has the same sign as r²SCAN+rVV10.", "zero_point_term_to_add_eV": {"r²SCAN+rVV10": 0.16}}, {"quantity": "reaction energy", "definition": "The energy of the products apart less that of the reactants apart. It's negative where the step releases energy. The surface after was relaxed from this path's end, and may not be in its lowest form.", "eV": {"r²SCAN+rVV10": -1.37, "HSE06-D3(BJ)": -1.17, "rev-vdW-DF2": -1.15, "RPBE": -0.72}, "agreement": "The slab's 3 methods with dispersion agree on the sign, and span 0.22 eV, or 16% of r²SCAN+rVV10's value. RPBE, without dispersion, has the same sign as r²SCAN+rVV10.", "zero_point_term_to_add_eV": {"r²SCAN+rVV10": 0.11}}, {"quantity": "reaction energy before anything leaves", "definition": "The energy of the path's end less that of the reactants apart.", "eV": {"r²SCAN+rVV10": -1.93, "HSE06-D3(BJ)": -1.7, "rev-vdW-DF2": -1.66, "RPBE": -0.9}, "agreement": "The slab's 3 methods with dispersion agree on the sign, and span 0.27 eV, or 14% of r²SCAN+rVV10's value. RPBE, without dispersion, has the same sign as r²SCAN+rVV10.", "zero_point_term_to_add_eV": {"r²SCAN+rVV10": 0.2}}, {"quantity": "desorption energy of what leaves", "definition": "The energy of the products apart less that of the path's end. It includes the surface's relaxation afterwards, and no barrier to it was searched for.", "eV": {"r²SCAN+rVV10": 0.56, "HSE06-D3(BJ)": 0.53, "rev-vdW-DF2": 0.52, "RPBE": 0.17}, "agreement": "The slab's 3 methods with dispersion agree on the sign, and span 0.04 eV, or 7% of r²SCAN+rVV10's value. RPBE, without dispersion, has the same sign as r²SCAN+rVV10.", "zero_point_term_to_add_eV": {"r²SCAN+rVV10": -0.09}}], "rate_constants": {"about": "log₁₀ of rates in s⁻¹ over one saddle at one site, by harmonic transition-state theory. Each takes its method's energies, and r²SCAN+rVV10's quantum vibrations of the atoms that the zero-point terms cover, with those under 50 cm⁻¹ raised to that. The spread is that of the methods with dispersion. It isn't the whole error, since tunnelling, other paths, anharmonic motion and the other atoms' entropy are left out. None is given where a barrier is too low for the theory, or from a molecule that the method binds by under 3kT. They haven't been checked against measurements, and aren't rates of growth or etching.", "tables": [{"of": "From the adsorbed complex over the saddle. The molecule can desorb instead, so this doesn't rank gases by how readily they react. ", "rates": [{"celsius": 25, "log10_per_second": {"r²SCAN+rVV10": -8.6, "HSE06-D3(BJ)": -9.6, "rev-vdW-DF2": -8.7, "RPBE": -13.9}, "spread_in_decades": 1.0}, {"celsius": 250, "log10_per_second": {"r²SCAN+rVV10": 0.1, "HSE06-D3(BJ)": -0.5, "rev-vdW-DF2": 0.1, "RPBE": -2.9}, "spread_in_decades": 0.6}, {"celsius": 600, "log10_per_second": {"r²SCAN+rVV10": 4.6, "HSE06-D3(BJ)": 4.2, "rev-vdW-DF2": 4.6, "RPBE": 2.8}, "spread_in_decades": 0.4}]}, {"of": "Backwards from the path's end over the saddle. The molecule can desorb instead, so this doesn't rank gases by how readily they react.", "rates": [{"celsius": 25, "log10_per_second": {"r²SCAN+rVV10": -12.7, "HSE06-D3(BJ)": -13.0, "rev-vdW-DF2": -9.9, "RPBE": -15.7}, "spread_in_decades": 3.1}, {"celsius": 250, "log10_per_second": {"r²SCAN+rVV10": -2.8, "HSE06-D3(BJ)": -2.9, "rev-vdW-DF2": -1.2, "RPBE": null}, "spread_in_decades": 1.7}, {"celsius": 600, "log10_per_second": {"r²SCAN+rVV10": 2.4, "HSE06-D3(BJ)": 2.3, "rev-vdW-DF2": 3.3, "RPBE": null}, "spread_in_decades": 1.0}]}]}, "notes": ["In the adsorbed complex a proton is already shared or has passed to a base, and no other bond has changed. That is the lowest state found before the highest saddle.", "A separate search over sites and conformers found no product of this equation alone that lies more than 0.05 eV below this path's."], "states": {"about": "All of these are r²SCAN+rVV10's, unless a key names another method. An atom's number is its place in the cell, and a bonded neighbour is any atom within about 1.3 times the sum of the covalent radii, which at a saddle can be a mere contact. Energies count from the surface before the step, with any arriving gas far away. An imaginary wavenumber is from DFT's curvature along a direction that the optimiser's model gave, so its size is roughly a lower limit. Stiff vibrations are the harmonic ones above 1300 cm⁻¹, of the atoms around the reacting bonds alone. A slab's gap and edges are those of the whole thin slab at its k-points, surface states and underside included, so they aren't the material's own. Where a molecule has no bound empty level, its LUMO is a state of its box. The dipole is the whole cell's, and is positive where its positive end is on top. Bader's charges are from VASP's smooth valence density, in basins that critic2 found, and in tests lay up to 0.23 e from those of our DFT code (about 6% of Si's, and 10% of H's). ", "in_order": [{"state": "the surface before the step", "is": "a minimum", "lengths_Å": {"Si82–N81": 1.71}, "stiff_vibrations_per_cm": [3521, 3565], "bonded_neighbours_Å": {"N81": "H101 1.01, Si82 1.71, Si63 1.73", "Si82": "F114 1.59, O69 1.64, N85 1.69, N81 1.71"}, "bader_charges_e": {"N81": -2.02, "Si82": 3.18}, "gap_eV": {"r²SCAN+rVV10": 4.44, "HSE06-D3(BJ)": 5.19}, "band_edges_from_the_vacuum_eV": {"r²SCAN+rVV10": {"highest_filled": -5.53, "lowest_empty": -1.09}, "HSE06-D3(BJ)": {"highest_filled": -6.2, "lowest_empty": -1.02}}, "dipole_e_Å": -0.07, "angles_deg": {"Si82–N81–Si63": 119}}, {"state": "the first arriving gas", "is": "a molecule of HF", "lengths_Å": {"F115–H116": 0.92}, "stiff_vibrations_per_cm": [4055], "bonded_neighbours_Å": {"F115": "H116 0.92", "H116": "F115 0.92"}, "bader_charges_e": {"F115": -0.77, "H116": 0.77}, "homo_lumo_gap_eV": {"r²SCAN+rVV10": 9.72, "HSE06-D3(BJ)": 10.73}}, {"state": "the second arriving gas", "is": "a molecule of H₂O", "lengths_Å": {"O117–H118": 0.96}, "stiff_vibrations_per_cm": [1629, 3778, 3882], "bonded_neighbours_Å": {"O117": "H118 0.96, H119 0.96", "H118": "O117 0.96"}, "bader_charges_e": {"O117": -1.25, "H118": 0.62}, "homo_lumo_gap_eV": {"r²SCAN+rVV10": 7.19, "HSE06-D3(BJ)": 7.95}}, {"state": "the adsorbed complex", "is": "a minimum off the path, the lowest that was found before the step's heavy atoms react, which may lie at another site", "energy_eV": -1.68, "lengths_Å": {"O117–H116": 2.81, "F115–H116": 1.32, "O117–H118": 0.98, "H116–N111": 1.15, "F115–H110": 1.43}, "stiff_vibrations_per_cm": [1366, 1409, 1581, 1654, 3424, 3516, 3585, 3814], "bonded_neighbours_Å": {"H110": "O109 1.02", "N111": "H112 1.02, H113 1.02, H116 1.15, Si84 1.80", "F115": "none", "H116": "N111 1.15", "O117": "H119 0.96, H118 0.98", "H118": "O117 0.98"}, "bader_charges_e": {"H110": 0.73, "N111": -1.59, "F115": -0.79, "H116": 0.62, "O117": -1.31, "H118": 0.69, "sum over the atoms from the gas": -0.16}, "gap_eV": {"r²SCAN+rVV10": 4.45, "HSE06-D3(BJ)": 5.15}, "dipole_e_Å": 0.04, "other_bonds_since_the_reactants": "N111–H116 formed"}, {"state": "the path's start", "is": "a minimum", "energy_eV": -1.25, "lengths_Å": {"Si82–F115": 3.64, "O117–H116": 1.54, "N81–H118": 2.15, "F115–H116": 0.97, "O117–H118": 0.98, "Si82–N81": 1.73}, "stiff_vibrations_per_cm": [1674, 2990, 3348, 3419, 3524, 3555], "bonded_neighbours_Å": {"N81": "H101 1.01, Si82 1.73, Si63 1.74", "Si82": "F114 1.58, O69 1.64, N85 1.69, N81 1.73", "F115": "H116 0.97", "H116": "F115 0.97", "O117": "H118 0.98, H119 0.98", "H118": "O117 0.98"}, "bader_charges_e": {"N81": -2.01, "Si82": 3.18, "F115": -0.82, "H116": 0.76, "O117": -1.32, "H118": 0.65, "sum over the atoms from the gas": -0.04}, "gap_eV": {"r²SCAN+rVV10": 4.47, "HSE06-D3(BJ)": 5.27}, "dipole_e_Å": -0.58}, {"state": "the saddle", "is": "a saddle", "energy_eV": -0.47, "lengths_Å": {"Si82–F115": 1.88, "O117–H116": 1.05, "N81–H118": 1.59, "F115–H116": 1.39, "O117–H118": 1.07, "Si82–N81": 1.8}, "angles_deg": {"H116–F115–Si82": 109, "N81–Si82–F115": 87, "F115–H116–O117": 152, "H118–O117–H116": 90, "O117–H118–N81": 158, "Si82–N81–H118": 100}, "imaginary_wavenumber_per_cm": 247, "stiff_vibrations_per_cm": [1441, 1617, 1680, 2043, 2552, 2909, 3519, 3522], "bonded_neighbours_Å": {"N81": "H101 1.01, Si63 1.75, Si82 1.80", "Si82": "F114 1.60, F115 1.88, N85 1.73, N81 1.80, O69 1.75", "F115": "Si82 1.88", "H116": "O117 1.05", "O117": "H119 1.01, H116 1.05, H118 1.07", "H118": "O117 1.07"}, "bader_charges_e": {"N81": -1.94, "Si82": 3.21, "F115": -0.83, "H116": 0.7, "O117": -1.32, "H118": 0.62}, "gap_eV": {"r²SCAN+rVV10": 4.4, "HSE06-D3(BJ)": 5.17}, "dipole_e_Å": -0.17}, {"state": "the path's end", "is": "a minimum", "energy_eV": -1.93, "lengths_Å": {"Si82–F115": 1.58, "O117–H116": 0.96, "N81–H118": 1.01, "F115–H116": 4.82, "O117–H118": 2.29, "Si82–N81": 3.01}, "stiff_vibrations_per_cm": [1565, 1640, 3418, 3495, 3501, 3661, 3839], "bonded_neighbours_Å": {"N81": "H101 1.00, H118 1.01, Si63 1.70", "Si82": "F115 1.58, F114 1.60, O69 1.62, N85 1.68", "F115": "Si82 1.58", "H116": "O117 0.96", "O117": "H116 0.96, H119 0.98", "H118": "N81 1.01"}, "bader_charges_e": {"N81": -1.68, "Si82": 3.23, "F115": -0.85, "H116": 0.65, "O117": -1.33, "H118": 0.45}, "gap_eV": {"r²SCAN+rVV10": 4.41, "HSE06-D3(BJ)": 5.12}, "dipole_e_Å": 0.0}, {"state": "the surface after the step", "is": "a minimum", "lengths_Å": {"Si82–F115": 1.58, "N81–H118": 1.01, "Si82–N81": 3.04}, "stiff_vibrations_per_cm": [1549, 3520, 3535, 3669], "bonded_neighbours_Å": {"N81": "H101 1.00, H118 1.01, Si63 1.71", "Si82": "F115 1.58, F114 1.60, O69 1.62, N85 1.68", "F115": "Si82 1.58", "H118": "N81 1.01"}, "bader_charges_e": {"N81": -1.67, "Si82": 3.23, "F115": -0.85, "H118": 0.43}, "gap_eV": {"r²SCAN+rVV10": 4.4, "HSE06-D3(BJ)": 5.14}, "band_edges_from_the_vacuum_eV": {"r²SCAN+rVV10": {"highest_filled": -5.51, "lowest_empty": -1.11}, "HSE06-D3(BJ)": {"highest_filled": -6.17, "lowest_empty": -1.03}}, "dipole_e_Å": -0.05}, {"state": "the leaving gas", "is": "a molecule of H₂O", "lengths_Å": {"O117–H116": 0.96}, "stiff_vibrations_per_cm": [1632, 3780, 3884], "bonded_neighbours_Å": {"H116": "O117 0.96", "O117": "H119 0.96, H116 0.96"}, "bader_charges_e": {"H116": 0.62, "O117": -1.24}, "homo_lumo_gap_eV": {"r²SCAN+rVV10": 7.19, "HSE06-D3(BJ)": 7.96}}]}, "structures": {"about": "Positions in Å of the reacting groups and the atoms that hold them, with the vacuum along +z. The minima and saddles are r²SCAN+rVV10's. The slab is periodic in its plane, so two bonded atoms may be printed a cell apart.", "the path's start": "Si63 -0.19 5.07 13.71; O69 3.19 4.80 14.13; N81 0.60 4.58 15.18; Si82 2.24 5.04 15.45; N85 2.35 6.69 15.77; H101 0.36 3.66 15.52; F114 2.76 4.19 16.68; F115 1.70 6.82 18.58; H116 0.81 6.65 18.25; O117 -0.47 6.49 17.39; H118 -0.26 5.79 16.75; H119 -0.36 7.32 16.87", "the saddle": "Si63 -0.16 5.04 13.70; O69 2.99 4.74 14.21; N81 0.50 4.61 15.26; Si82 2.19 4.95 15.74; N85 2.44 6.66 15.74; H101 0.15 3.73 15.63; F114 3.08 3.85 16.49; F115 1.55 5.17 17.50; H116 0.42 5.98 17.46; O117 -0.43 6.36 16.97; H118 -0.27 5.67 16.16; H119 -0.18 7.27 16.60", "the path's end": "Si63 -0.26 5.03 13.71; O69 3.35 4.85 14.14; N81 0.33 4.53 15.23; Si82 3.22 5.23 15.71; N85 2.36 6.67 15.86; H101 0.10 3.62 15.59; F114 4.69 5.44 16.29; F115 2.68 4.09 16.68; H116 -0.71 7.02 18.47; O117 -0.42 6.68 17.62; H118 0.19 5.22 15.96; H119 -0.24 7.47 17.06"}, "notes_on_the_results": {"doubts": ["The path's start lies 0.42 eV above the adsorbed complex. No path up to it was converged, so a higher saddle may lie there."]}, "run_times": ["r²SCAN+rVV10 relaxation in VASP, with the learned potential PET-MAD choosing the steps (114 atoms): 455 s on 16 vCPUs (AMD EPYC).", "r²SCAN+rVV10 single point in VASP, after a rough start in RPBE, 20 runs (114 to 119 atoms): 174 to 416 s each on 32 vCPUs (AMD EPYC, Intel Xeon).", "search for the lowest product with the learned potential PET-MAD and D3(BJ), 2 runs (116 to 119 atoms): 592 to 693 s each on 16 vCPUs (AMD EPYC).", "search for the step's paths with the learned potential PET-MAD and D3(BJ) (119 atoms): 3,531 s on 16 vCPUs (AMD EPYC).", "starts for a second search with the learned potential PET-MAD and D3(BJ) (119 atoms): 419 s on 8 vCPUs (AMD EPYC).", "searches for saddles and their ends with a learned potential, and not DFT (119 atoms): 113 s on one shared H100.", "single points on a second search's paths with the learned potential PET-MAD and D3(BJ) (119 atoms): 208 s on 4 vCPUs (AMD EPYC).", "r²SCAN+rVV10 relaxation in VASP, with the learned potential PET-MAD choosing the steps, 19 runs (114 to 119 atoms): 184 to 866 s each on 32 vCPUs (AMD EPYC, Intel Xeon).", "r²SCAN+rVV10 relaxation of a molecule in VASP, with the learned potential PET-MAD choosing the steps, 3 runs (2 to 3 atoms): 79 to 148 s each on 8 vCPUs (AMD EPYC).", "r²SCAN+rVV10 single point of a molecule in VASP, after a rough start in RPBE, 3 runs (2 to 3 atoms): 91 to 101 s each on 8 vCPUs (AMD EPYC).", "r²SCAN+rVV10 search for saddles and their ends in VASP, with the learned potential PET-MAD choosing the steps (119 atoms): 6,313 s on 32 vCPUs (Intel Xeon).", "first guesses at the step's saddles with the learned potential PET-MAD and D3(BJ) (116 atoms): 372 s on 16 vCPUs (AMD EPYC).", "relaxations with a learned potential, and not DFT (116 atoms): 42 s on one shared H100.", "checks of the proposed structures with the learned potential PET-MAD and D3(BJ) (116 atoms): 39 s on 8 vCPUs (AMD EPYC).", "rev-vdW-DF2 single point of a molecule in VASP, after a rough start in RPBE, 3 runs (2 to 3 atoms): 25 to 38 s each on 8 vCPUs (AMD EPYC, Intel Xeon).", "RPBE single point of a molecule in VASP, after a rough start in RPBE, 3 runs (2 to 3 atoms): 13 to 20 s each on 8 vCPUs (AMD EPYC, Intel Xeon).", "HSE06-D3(BJ) single point of a molecule in VASP, after a rough start in RPBE, 3 runs (2 to 3 atoms): 25 to 30 s each on 8 vCPUs (AMD EPYC, Intel Xeon).", "rev-vdW-DF2 single point in VASP, after a rough start in RPBE, 6 runs (114 to 119 atoms): 126 to 496 s each on 16 vCPUs (AMD EPYC, Intel Xeon).", "RPBE single point in VASP, after a rough start in RPBE, 6 runs (114 to 119 atoms): 113 to 198 s each on 16 vCPUs (AMD EPYC, Intel Xeon).", "HSE06-D3(BJ) single point in VASP, after a rough start in RPBE, 6 runs (114 to 119 atoms): 285 to 432 s each on 32 vCPUs (AMD EPYC, Intel Xeon).", "r²SCAN+rVV10 force constants by finite differences in VASP, 6 runs (114 to 119 atoms): 2,170 to 5,576 s each on 32 vCPUs (AMD EPYC, Intel Xeon).", "r²SCAN+rVV10 force constants by finite differences in VASP, 3 runs (2 to 3 atoms): 263 to 425 s each on 8 vCPUs (AMD EPYC, Intel Xeon).", "search for adsorbed complexes with the learned potential PET-MAD and D3(BJ), 3 runs (119 atoms): 1,218 to 1,406 s each on 16 vCPUs (AMD EPYC, Intel Xeon)."]}